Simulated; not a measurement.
{"formula": "Na3Ni2PtO6", "space_group": "C2/m", "property": "electric field gradients and quadrupole couplings", "method": {"name": "r²SCAN+U (U = 2.4 eV on Ni)", "program": "our DFT code", "known_error": "In our tests on 74 crystals, none a known magnet or with a U, 83 quadrupole couplings lay typically 10% from the measured ones, but small ones can be far off, and in four salts with nearly degenerate d orbitals Fe's Mössbauer splittings were mostly 1.6 to 3 times too large."}, "notes": ["The gradients are for atoms at rest. Vzz is the tensor's principal value of largest size. A coupling is the size of eQVzz/h, for the isotope's tabulated quadrupole moment Q (Stone, IAEA, INDC(NDS)-0833, 2021). A site's number counts its element's sites in the structure's order.", "Spin–orbit coupling is left out, which can move the gradients at and beside Pt. In our tests it moved some heavy elements' by next to nothing, and Bi's in Bi₂Se₃ by over half.", "The gradient at Ni is less sure than the known error says. In our repeats of gradients over 0.3 × 10²¹ V/m² that passed our other checks, our DFT code's and VASP's sizes differed by over a quarter at 17 of 48 sites of Ni and 12 of 44 of Ir, against 4% of all others.", "The gradients are those of the magnetic state, whose order, uneven filling of the orbitals or slight distortion can give a site a gradient or an asymmetry that the structure's symmetry forbids. Where it makes a site's atoms differ, the largest is given. An NQR line leaves out the hyperfine field of that order, which would split it.", "The remaining notes are on the crystal's structure and ground state.", "r²SCAN+U can choose the wrong magnetic order, or give one to a crystal that really has none."], "caution": "Some of these results are doubtful; see the notes after them.", "values": {"sites": {"Na1": {"Vzz_1e21_V_per_m2": -0.98, "asymmetry": 0.69, "Vzz_axis": "at 42° to its shortest bond (to O)", "isotope": "23Na", "quadrupole_coupling_size_MHz": 2.46, "highest_NQR_line_MHz": 1.32}, "Na2": {"Vzz_1e21_V_per_m2": -0.88, "asymmetry": 0.18, "Vzz_axis": "at 37° to its shortest bond (to O)", "isotope": "23Na", "quadrupole_coupling_size_MHz": 2.22, "highest_NQR_line_MHz": 1.11}, "Ni": {"Vzz_1e21_V_per_m2": 0.31, "asymmetry": 0.34, "isotope": "61Ni", "quadrupole_coupling_size_MHz": 1.23, "highest_NQR_line_MHz": 0.627}, "Pt": {"Vzz_1e21_V_per_m2": null}, "O1": {"Vzz_1e21_V_per_m2": 8.39, "asymmetry": 0.21, "isotope": "17O", "quadrupole_coupling_size_MHz": 5.19, "highest_NQR_line_MHz": 1.54}, "O2": {"Vzz_1e21_V_per_m2": 8.6, "asymmetry": 0.18, "isotope": "17O", "quadrupole_coupling_size_MHz": 5.32, "highest_NQR_line_MHz": 1.59}}}, "structure": {"cell": {"a": 5.29, "b": 9.158, "c": 5.495, "beta": 108.81}, "sites": [["Na", "2a", 0, 0, 0], ["Na", "4g", 0, 0.3295, 0], ["Ni", "4h", 0, 0.1667, 0.5], ["Pt", "2d", 0, 0.5, 0.5], ["O", "4i", 0.2424, 0, 0.7016], ["O", "8j", 0.2299, 0.3371, 0.7022]], "relaxed_in": "r²SCAN+U (U = 2.4 eV on Ni)", "starting_structure": "a calculated one from the Alexandria database"}, "ground_state": {"method": "r²SCAN+U", "program": "our DFT code", "energy_above_hull_meV_per_atom": 0, "magnetic_order": "ferromagnetic"}, "notes_on_the_results": {"notes": ["In 10²¹ V/m², Vzz comes out as +2.53 (asymmetry 0.15) at Pt. That isn't given as a value, since it's what is left of large parts that cancel, on which our codes have disagreed.", "At Ni, O1 and O2, a coarser mesh of k-points may change the gradient by up to a quarter, or by 0.04 × 10²¹ V/m² where it is small.", "The remaining notes are on the crystal's structure and ground state.", "The electrons with a U may settle in several states, and this is the lowest that a search found in this cell.", "The ground state's Fermi level lies about 0.2 eV below a gap of about 2.4 eV, with 1 hole between them for every 12 atoms.", "The crystal comes out as a metal with its U, which suits insulators: a U favours moments, and an order of charges or orbitals that would open a gap can be missed."]}, "run_times": {"this_property": ["Our DFT code, r²SCAN+U single point with electric field gradients, 2 runs (12 atoms, spin-polarised): 51 s (800 k-points) and 2.4 min (1,584 k-points) on 16 vCPUs (Intel Xeon)."]}}